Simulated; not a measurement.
{"formula": "BaSrO2", "space_group": "R-3m", "property": "point defect", "of": {"defect": "interstitial H"}, "method": {"name": "DD-RSH-CAM supercell at one k-point, with the atoms held where r²SCAN left them after a search in PBEsol, and corrected for its size", "program": "VASP 6.6.1, with our DFT code for the band gap and the permittivities, and pydefect 0.10.1 for the correction", "known_error": "Hydrogen's levels were 0.13 eV from measured ones on average in eight semiconductors, though in wide gaps it came out deep where a shallow state is also seen."}, "notes": ["Charges from +1 to −1 were calculated, in a supercell of 48 atoms whose images lie 10.0 Å apart. There, at one mean-value k-point, away from Γ, VASP relaxed ten defect structures with PBEsol, and then, with r²SCAN, the best at each charge that the defect held. A relaxation stops, often at its first step in the second functional, once it is predicted to gain under 4 meV more in the first or 8 meV in the second, and that gain is counted. One that runs out of steps may have up to 50 meV left. The size correction (after Kumagai and Oba) uses a static permittivity of 28 to 29 by axis.", "Only its likeliest places were calculated, so a lower one may have been missed. Only the nearest neighbours are listed, so longer bonds may be left out.", "In our tests on nine oxides of Zn, Cd or main-group metals, DD-RSH-CAM's gap was always wider than the measured one, by 0.7 eV on average. So this gap may be too wide, and levels may lie nearer one edge or both than is given.", "The remaining notes are on the crystal's structure and ground state.", "The gap in r²SCAN is typically 20 to 30% too narrow, by our tests."], "caution": "The crystal's structure or ground state is in some doubt; see the notes after the results.", "values": {"host_band_gap_eV": 5.38, "stable_charges": [1, -1], "transition_levels": [{"charges": "+1/-1", "above_valence_band_eV": 4.29, "below_conduction_band_eV": 1.09}]}, "structure": {"cell": {"a": 3.775, "c": 18.621}, "sites": [["Ba", "3a", 0, 0, 0], ["Sr", "3b", 0, 0, 0.5], ["O", "6c", 0, 0, 0.2448]], "relaxed_in": "r²SCAN", "starting_structure": "a calculated one from the Materials Project"}, "ground_state": {"method": "r²SCAN", "program": "our DFT code", "energy_above_hull_meV_per_atom": 23, "magnetic_order": "none"}, "notes_on_the_results": {"notes": ["VASP then ran DD-RSH-CAM on three of the defect's structures and on the perfect cell, with the atoms held. Those are the states that were stable in r²SCAN or might become so, and the hybrid hasn't tested any other charge. The valence-band top is the perfect cell's highest level, moved by r²SCAN's step from its k-point to the true top, and the gap of 5.4 eV is DD-RSH-CAM's by our DFT code. DD-RSH-CAM's share of exact exchange falls from 100% at short range to 27% at long range, which is the inverse of the crystal's electronic permittivity, and is half way between at 0.4 Å.", "As the Fermi level rises through the gap, the defect's charge goes from +1 to −1. (+1/−1) lies 4.29 eV above the valence-band top and 1.09 eV below the conduction-band bottom. It takes more than one electron at once (negative U), and there the charge 0 lies 1.08 eV higher by a hydrogen-like estimate.", "Counting from the valence-band top, the study from r²SCAN's energies, in HSE06's gap of 4.0 eV, has (+1/−1) at 3.14 eV. That puts (+1/−1) 0.86 eV below HSE06's conduction-band bottom.", "At a charge of +1, it has 1 O at 0.96 Å. At a charge of −1, it has 1 Sr at 2.22 Å, 3 Ba at 2.29 to 2.32 Å and 4 O at 2.55 to 2.67 Å.", "The remaining notes are on the crystal's structure and ground state.", "Learned potentials relaxed some other structures of this formula and put them higher, and DFT didn't calculate them, so one may still be lower."]}, "run_times": {"this_property": ["Our DFT code, r²SCAN DFPT permittivity and Born charges with their ground state (4 atoms, 108 k-points, further k-points of its own for the field's response): 5 s on 4 vCPUs (AMD EPYC 9R45).", "Our DFT code, RPA@r²SCAN dielectric matrix at one q-point with its ground state (4 atoms, 4 k-points, 688 empty bands, 150 eV screening cutoff): 3 s on 4 vCPUs (AMD EPYC).", "Our DFT code, DD-RSH-CAM single point (4 atoms, 64 k-points): 10 s on 16 vCPUs (Intel Xeon).", "Our DFT code, r²SCAN single point (4 atoms, 108 k-points): 3 s on 4 vCPUs (Intel Xeon 6975P-C).", "Our DFT code, HSE06 single point (4 atoms, 64 k-points): 4 s on 16 vCPUs (AMD EPYC).", "Our DFT code, r²SCAN single point with band energies (4 atoms, 256 k-points, bands at 4 k-points): 4 s on 4 vCPUs (AMD EPYC 9R45).", "Our DFT code, r²SCAN DFPT Γ-point phonons, permittivity and Born charges with their ground state (4 atoms, 108 k-points, further k-points of its own for the field's response): 30 s on 4 vCPUs (Intel Xeon Platinum 8259CL).", "pydefect, finite-size charge corrections, 12 runs: 2 to 3 s each on 4 vCPUs (Intel Xeon), summing to 27 s.", "Its runs, timed or not, include those on the perfect crystal, and the semilocal search for the defect's structures."]}}